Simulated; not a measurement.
{"formula": "RbSrBr3", "space_group": "R-3", "property": "Bader charges", "method": {"name": "r²SCAN+rVV10, with Bader's analysis of the density", "program": "our DFT code", "known_error": "In our tests on over 100 crystals, our DFT code's and VASP's mean charges of an element differed by 0.01 e in the median, and by about 0.3 e at most, in perchlorates, where our DFT code's match a calculation with all the electrons."}, "notes": ["A Bader charge is not an oxidation state: in a salt it's usually smaller, and in an alloy it also counts how the atoms share the space.", "Our own script averages the atoms' charges, and gives any maximum of the density on a bond between two like atoms of a non-metal or metalloid to those atoms.", "The remaining notes are on the crystal's structure and ground state.", "The gap of a halide in r²SCAN+rVV10 is typically 25 to 35% too narrow, by our tests."], "caution": "The crystal's structure or ground state is in some doubt; see the notes after the results.", "structure": {"cell": {"a": 8.011, "c": 21.898}, "sites": [["Rb", "6c", 0, 0, 0.138], ["Sr", "6c", 0, 0, 0.3419], ["Br", "18f", 0.0169, 0.3952, 0.9201]], "relaxed_in": "r²SCAN+rVV10", "starting_structure": "a calculated one from the Alexandria database"}, "values": {"mean_charges_e": {"Rb": 0.85, "Sr": 1.59, "Br": -0.82}, "mean_basin_volumes_Å3": {"Rb": 29.3, "Sr": 19.8, "Br": 46.8}}, "ground_state": {"method": "r²SCAN+rVV10", "program": "our DFT code", "energy_above_hull_meV_per_atom": 54, "magnetic_order": "none"}, "notes_on_the_results": {"notes": ["The basins leave out 7% of the cell, where the density is under 0.001 electrons per bohr³.", "The remaining notes are on the crystal's structure and ground state.", "Another structure of this formula, one built by analogy with a form of RbSrI₃, in space group Cmcm, lies 36 meV per atom below the crystal."]}, "run_times": {"this_property": ["Our DFT code, r²SCAN+rVV10 single point with Bader charges (10 atoms, 100 k-points): 37 s on 4 vCPUs (Intel Xeon)."]}}